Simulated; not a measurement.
{"formula": "Sr3Ir4Ge4", "space_group": "I-43m", "property": "electric field gradients and quadrupole couplings", "method": {"name": "r²SCAN", "program": "dft", "known_error": "These runs use's own PAW data, which differ from the ground state's."}, "notes": ["The gradients are for atoms at rest. Vzz is the tensor's principal value of largest size. A coupling is the size of eQVzz/h, for the isotope's tabulated quadrupole moment Q (Stone, IAEA, INDC(NDS)-0833, 2021).", "Spin–orbit coupling is left out, which can move the gradients at and beside Ir. In our tests it moved some heavy elements' by next to nothing, and Bi's in Bi₂Se₃ by over half."], "caution": "Some of these results are doubtful; see the notes after them.", "structure": {"cell": {"a": 7.71}, "sites": [["Sr", "6b", 0, 0.5, 0.5], ["Ir", "8c", 0.1328, 0.1328, 0.1328], ["Ge", "8c", 0.3127, 0.3127, 0.3127]], "relaxed_in": "r²SCAN", "starting_structure": "a calculated one, made by putting other elements into a structure from the Materials Project or the Crystallography Open Database and relaxing it with the learned potential PET-OMat"}, "values": {"sites": {"Sr": {"Vzz_1e21_V_per_m2": -16.0, "asymmetry": 0.0, "isotope": "87Sr", "quadrupole_coupling_size_MHz": 118, "highest_NQR_line_MHz": 19.7}, "Ir": {"Vzz_1e21_V_per_m2": -4.35, "asymmetry": 0.0, "Vzz_axis": "along ⟨111⟩ (towards a neighbouring Ge)", "isotope": "191Ir", "quadrupole_coupling_size_MHz": 85.7, "highest_NQR_line_MHz": 42.9}, "Ge": {"Vzz_1e21_V_per_m2": -11.6, "asymmetry": 0.0, "isotope": "73Ge", "quadrupole_coupling_size_MHz": 55.2, "highest_NQR_line_MHz": 9.2}}}, "ground_state": {"method": "r²SCAN", "program": "dft", "energy_above_hull_meV_per_atom": 0, "magnetic_order": "none"}, "notes_on_the_results": {"notes": ["Among the atoms of Ir, Vzz lies along 4 different directions.", "By Löwdin's projections in the DFT code, Ir's d orbitals hold 8.09 electrons, and dxy + dx²−y² − (dxz + dyz)/2 − dz² is +0.07, with z along the axis of Vzz. These counts move charge from anions to cations, so they compare only between sites with like neighbours, and to about 0.03 electron. A positive imbalance makes Vzz more positive, but uneven p orbitals, which aren't counted, often outweigh it.", "The gradient at Ir is less sure than the known error says.", "At Sr and Ge, a coarser mesh of k-points may change the gradient by up to a quarter, or by 0.04 × 10²¹ V/m² where it is small."]}, "run_times": {"this_property": ["r²SCAN single point with electric field gradients (11 atoms, 10×10×10 k-mesh): 52 s on 4 vCPUs (Intel Xeon).", "r²SCAN single point with electric field gradients on a coarser k-mesh as a check (11 atoms, 8×8×8 k-mesh): 21 s on 4 vCPUs (Intel Xeon).", "r²SCAN single point (11 atoms, 8×8×8 k-mesh): 28 s on 4 vCPUs (AMD EPYC).", "Together these used 6.7 vCPU-minutes."]}}